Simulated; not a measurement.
{"material": "amorphous Al₅₂Hf₄₈ oxide", "family": "amorphous high-κ oxides", "design": {"base": "Hf", "second": "Al", "second_percent": 52, "third": null, "third_percent": 0, "fourth": null, "fourth_percent": 0, "nitrogen": 0}, "nominal_atomic_percent": {"Al": 18.98, "Hf": 17.52, "O": 63.5}, "method": "One cell of this glass, which learned potentials quenched from the melt and DFT then relaxed. One cell's values scatter about the glass's. Springs kept the hot anions from pairing. So fast a quench leaves more disorder than a real glass has, and the composition may really crystallise or unmix. VASP then calculated the cells in r²SCAN+rVV10 at one k-point, without spin. A learned potential proposes how the ions follow a strain or a field, and directions in which it slides are pinned. That can leave one cell's modulus a fifth too high. The moduli are Voigt's averages, an upper bound. Neighbours are counted within 1.32 times the cation's usual distance to its three nearest anions, and their means are over the cations. The mean bond length averages each kind of bond's median. The formation energy is from the elements' crystals and molecules, with no correction. The electrons' responses are plain r²SCAN's. The spectrum is of independent electrons on a finer mesh, with the empty bands raised by HSE06's shift. Tauc's line is fitted where α is 30,000 to 200,000 per cm, and no gap is given where it ends well below the cells' lowest transitions. The index is at 633 nm, from ε∞ in a finite field, with that spectrum's dispersion.", "check_against_measurements": {"summary": "Against measurements on dense films and bulk glasses of oxides and oxynitrides, this method's mean error, and its root-mean-square error in a change, were: density 1% low and 5% (45 cases); Young's modulus 18% low and 21% (29 cases); index 1% high and 3% (34 cases); dielectric constant κ 3% low and 37% (76 cases); Tauc gap 13% low and 23% (31 cases, and 1 with no value). Over amorphous materials of all sorts, they were 1% high and 2% for 50 bond lengths, and 1% high and 13% for 53 coordination numbers. No formation energy or thermal conductivity was compared.", "properties": {"density": {"bar": "met", "least_change_taken_as_resolved": "12%"}, "Young's modulus": {"bar": "missed, with an error in a change of 21% (23% among films), against a bar of 11% and 64% for predicting no change", "least_change_taken_as_resolved": "26%"}, "refractive index": {"bar": "missed, with an error in a change of 4.1% among films, against a bar of 3.5% and 19% for predicting no change", "least_change_taken_as_resolved": "7%"}, "dielectric constant κ": {"bar": "missed, with an error in a change of 37% (45% among films), against a bar of 15% and 90% for predicting no change", "least_change_taken_as_resolved": "57%"}, "Tauc gap": {"bar": "missed, with an error in a change of 23%, against a bar of 9% and 39% for predicting no change", "least_change_taken_as_resolved": "26%"}, "mean bond length": {"bar": "missed, with an error in a change of 2.7% among films, against a bar of 2% and 22% for predicting no change", "least_change_taken_as_resolved": "4%"}, "mean coordination number": {"bar": "missed, with an error in a change of 13% (15% among films), against a bar of 10% and 69% for predicting no change", "least_change_taken_as_resolved": "17%"}}}, "atoms_in_the_cell": {"Al": 20, "Hf": 18, "O": 66}, "density_g_per_cm3": 6.762, "youngs_modulus_gpa": 183.009, "mean_coordination": 5.658, "mean_bond_length_angstrom": 1.983, "formation_energy_ev_per_atom": -3.491, "bulk_modulus_gpa": 155.642, "shear_modulus_gpa": 70.171, "failures": [], "structure_from_the_learned_potential": {"cubic_cell_side_angstrom": 10.588, "positions_angstrom": {"Al": [[4.411, 8.545, 10.159], [0.426, 7.7, 5.381], [7.091, 9.11, 9.345], [1.976, 2.013, 6.871], [10.069, 7.605, 8.761], [4.198, 3.624, 9.06], [2.316, 6.339, 3.06], [0.098, 10.401, 7.703], [1.291, 9.462, 9.958], [9.127, 3.62, 0.933], [0.118, 6.525, 0.69], [3.156, 5.837, 0.177], [7.867, 3.256, 4.16], [6.442, 9.309, 3.758], [3.354, 4.989, 6.424], [8.601, 3.317, 8.923], [5.091, 1.085, 0.101], [5.386, 1.624, 2.711], [5.294, 7.024, 2.206], [0.534, 1.969, 10.168]], "Hf": [[0.68, 4.25, 4.668], [5.863, 5.949, 5.094], [3.801, 8.281, 5.045], [2.778, 7.832, 7.798], [4.795, 0.207, 7.848], [6.117, 4.23, 1.203], [0.308, 9.055, 2.423], [7.872, 0.835, 6.453], [8.683, 5.363, 6.233], [3.216, 9.829, 2.365], [0.989, 4.505, 8.438], [2.57, 2.637, 2.514], [8.274, 6.162, 2.672], [10.559, 0.675, 4.376], [7.767, 8.309, 6.393], [4.758, 2.604, 5.5], [8.099, 0.61, 1.362], [6.975, 5.998, 9.314]], "O": [[3.505, 1.245, 6.662], [2.083, 5.872, 7.415], [3.864, 1.761, 3.906], [9.567, 1.906, 0.791], [7.309, 6.066, 0.748], [9.822, 5.143, 1.41], [9.279, 4.554, 4.283], [1.971, 8.274, 5.956], [0.419, 0.349, 9.368], [5.523, 4.615, 9.708], [4.41, 4.523, 5.0], [6.28, 2.389, 4.083], [9.78, 7.228, 6.685], [8.027, 9.984, 10.514], [0.811, 8.75, 8.205], [4.129, 6.626, 6.35], [8.525, 1.918, 7.958], [2.145, 8.196, 3.207], [1.824, 6.337, 1.269], [6.905, 6.486, 6.98], [10.455, 4.396, 6.655], [2.756, 4.463, 9.733], [1.674, 9.764, 1.038], [3.021, 9.483, 9.274], [4.102, 6.78, 3.638], [4.535, 3.218, 1.935], [5.427, 10.15, 9.839], [7.105, 4.261, 5.534], [6.801, 7.948, 2.622], [1.705, 2.294, 0.827], [10.444, 9.101, 4.495], [6.408, 1.895, 0.947], [8.313, 7.809, 8.783], [10.211, 3.485, 9.693], [4.308, 3.835, 7.36], [4.484, 1.887, 9.283], [9.18, 9.917, 7.021], [2.175, 3.542, 5.955], [4.578, 5.762, 1.181], [9.569, 10.563, 2.639], [6.588, 0.165, 2.686], [0.132, 6.075, 9.44], [8.333, 4.883, 8.191], [1.642, 0.15, 3.357], [0.739, 0.822, 6.378], [5.924, 7.751, 9.569], [1.533, 2.523, 8.467], [4.357, 8.429, 1.33], [2.175, 4.511, 3.173], [7.576, 9.855, 5.048], [4.135, 9.126, 6.965], [0.739, 2.46, 3.76], [7.751, 3.755, 10.385], [1.0, 6.271, 4.457], [5.976, 1.431, 6.707], [4.582, 9.689, 3.87], [8.833, 1.839, 4.911], [6.291, 5.503, 3.064], [4.108, 0.803, 1.511], [0.037, 8.231, 10.516], [3.402, 7.104, 9.594], [7.916, 3.666, 2.354], [5.924, 8.051, 5.158], [6.732, 9.745, 7.664], [8.101, 6.776, 4.743], [9.846, 7.402, 2.213]]}}, "structure_relaxed_by_dft": {"cubic_cell_side_angstrom": 10.569, "positions_angstrom": {"Al": [[4.4, 8.534, 10.147], [0.425, 7.69, 5.369], [7.07, 9.096, 9.329], [1.96, 2.003, 6.859], [10.053, 7.599, 8.754], [4.188, 3.613, 9.04], [2.309, 6.328, 3.061], [0.078, 10.39, 7.691], [1.305, 9.459, 9.931], [9.117, 3.611, 0.931], [0.114, 6.509, 0.704], [3.15, 5.826, 0.185], [7.846, 3.247, 4.154], [6.432, 9.293, 3.749], [3.337, 4.979, 6.4], [8.579, 3.299, 8.911], [5.086, 1.086, 0.101], [5.371, 1.62, 2.718], [5.287, 7.016, 2.198], [0.535, 1.97, 10.138]], "Hf": [[0.674, 4.234, 4.645], [5.849, 5.932, 5.085], [3.799, 8.271, 5.04], [2.779, 7.816, 7.778], [4.78, 0.198, 7.845], [6.107, 4.211, 1.204], [0.314, 9.04, 2.375], [7.842, 0.831, 6.439], [8.677, 5.352, 6.223], [3.213, 9.824, 2.379], [0.985, 4.503, 8.432], [2.557, 2.614, 2.51], [8.268, 6.145, 2.674], [10.526, 0.656, 4.362], [7.759, 8.289, 6.373], [4.732, 2.595, 5.504], [8.082, 0.614, 1.356], [6.967, 5.988, 9.293]], "O": [[3.488, 1.228, 6.655], [2.075, 5.861, 7.397], [3.848, 1.737, 3.9], [9.556, 1.897, 0.788], [7.309, 6.052, 0.74], [9.817, 5.121, 1.425], [9.254, 4.552, 4.271], [1.967, 8.268, 5.949], [0.414, 0.352, 9.35], [5.513, 4.604, 9.68], [4.395, 4.513, 4.98], [6.26, 2.383, 4.085], [9.775, 7.211, 6.682], [8.025, 9.957, 10.494], [0.807, 8.74, 8.2], [4.116, 6.612, 6.334], [8.542, 1.896, 7.943], [2.136, 8.189, 3.195], [1.823, 6.324, 1.274], [6.894, 6.473, 6.968], [10.447, 4.384, 6.64], [2.752, 4.46, 9.713], [1.7, 9.767, 1.022], [3.035, 9.487, 9.242], [4.091, 6.767, 3.627], [4.519, 3.218, 1.939], [5.43, 10.128, 9.834], [7.09, 4.252, 5.523], [6.789, 7.934, 2.618], [1.707, 2.288, 0.813], [10.435, 9.084, 4.469], [6.397, 1.9, 0.949], [8.297, 7.8, 8.77], [10.185, 3.492, 9.689], [4.289, 3.822, 7.338], [4.473, 1.881, 9.265], [9.154, 9.887, 7.003], [2.175, 3.523, 5.932], [4.583, 5.755, 1.169], [9.549, 10.535, 2.621], [6.577, 0.172, 2.684], [0.112, 6.065, 9.436], [8.307, 4.854, 8.169], [1.636, 0.161, 3.337], [0.728, 0.815, 6.362], [5.897, 7.732, 9.534], [1.518, 2.521, 8.455], [4.351, 8.418, 1.337], [2.167, 4.501, 3.161], [7.566, 9.843, 5.033], [4.14, 9.099, 6.952], [0.729, 2.45, 3.744], [7.735, 3.741, 10.371], [1.008, 6.261, 4.456], [5.959, 1.439, 6.712], [4.587, 9.682, 3.877], [8.815, 1.839, 4.897], [6.285, 5.495, 3.06], [4.102, 0.81, 1.507], [0.058, 8.228, 10.524], [3.365, 7.107, 9.596], [7.901, 3.654, 2.355], [5.919, 8.033, 5.145], [6.715, 9.739, 7.651], [8.105, 6.777, 4.742], [9.825, 7.384, 2.211]]}}, "run_times": ["melt and quench on the learned potential PET-MAD-S 1.6, 6 runs (96 to 104 atoms): 3,528 to 4,464 s each on 4 vCPUs (Intel Xeon).", "r²SCAN+rVV10 relaxation in VASP, 6 runs (96 to 104 atoms): 186 to 567 s each on 16 vCPUs (AMD EPYC, Intel Xeon).", "r²SCAN response to a field in VASP, 4 runs (96 to 104 atoms): 713 to 1,488 s each on 16 vCPUs (AMD EPYC, Intel Xeon).", "r²SCAN+rVV10 force constants in VASP, 4 runs (96 to 104 atoms): 436 to 509 s each on 16 vCPUs (Intel Xeon).", "r²SCAN+rVV10 elastic constants in VASP, 6 runs (96 to 104 atoms): 634 to 1,159 s each on 16 vCPUs (AMD EPYC, Intel Xeon).", "HSE06 levels in VASP, 4 runs (96 to 104 atoms): 112 to 188 s each on 16 vCPUs (AMD EPYC, Intel Xeon).", "r²SCAN optical spectrum in VASP, 4 runs (96 to 104 atoms): 431 to 825 s each on 16 vCPUs (AMD EPYC, Intel Xeon)."]}